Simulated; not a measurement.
{"formula": "YAsSe", "space_group": "P4/nmm", "property": "optical response and colour of a metal", "method": {"name": "r²SCAN", "program": "dft", "known_error": "In our tests on 21 metals, its reflectance near 633 nm missed the measured one by 4 percentage points in the median, but by 19 to 28 in copper, TiN and AuAl₂, and in an earlier test by 38 in VN."}, "notes": ["The spectrum is that of independent particles, without local fields or spin–orbit coupling. The free electrons' damping isn't calculated, but taken as 0.1 eV. The transitions between bands are smeared by 0.1 eV, and their lifetimes, which would smooth peaks and dips, are left out.", "The lowest plasmon is taken as the first energy at which ε₁ rises through zero with an ε₂ under 2, or under 5 if that zero is sharp. The strongest peak of energy loss can lie far higher. Over 8 eV ε₁ often grazes zero, so the plasmon can be many eV wide, and another zero could have counted. Its energy hasn't been tested against measurement."], "caution": "The crystal's structure or ground state is in some doubt; see the notes after the results.", "values": {"unscreened_plasma_energy_of_free_electrons_eV": 4.93, "least_unscreened_plasma_energy_over_polarisations_eV": 0.61, "polarisation_of_plasmon_and_onset": "across c", "lowest_plasmon_eV": 17.84, "interband_onset_eV": null, "reflectance_percent": {"450 nm": 22, "550 nm": 39, "633 nm": 56, "650 nm": 57}, "permittivity_at_633_nm": {"ε1": -0.79, "ε2": 4.5}, "dip_in_reflectance": {"wavelength_nm": 460, "reflectance_percent": 21}, "interband_ε2": {"0.5 eV": 5.4, "0.75 eV": 10, "1 eV": 14, "1.25 eV": 13, "1.5 eV": 6.3, "2 eV": 4.1, "3 eV": 4.6, "5 eV": 9.3}, "plasmonic_quality_−ε1/ε2_at_633_nm": 0.18, "colour_CIELAB": {"L*": 70, "a*": 11, "b*": 25, "C*": 28}, "sunlight_absorbed_by_an_opaque_piece_percent": 47, "daylight_through_a_10_nm_film_percent": 58, "width_of_hyperbolic_range_eV": 1.83, "absorption_of_a_small_sphere_in_water_um2_per_um3": {"400 to 700 nm": 23, "700 to 1350 nm": 3.8}, "mean_interband_ε2_from_800_to_2500_nm": 10}, "structure": {"origin_choice": 2, "cell": {"a": 3.901, "c": 8.783}, "sites": [["Y", "2c", 0.25, 0.25, 0.2783], ["As", "2a", 0.75, 0.25, 0], ["Se", "2c", 0.25, 0.25, 0.6252]], "relaxed_in": "r²SCAN", "starting_structure": "a calculated one from the Alexandria database"}, "ground_state": {"method": "r²SCAN", "program": "dft", "energy_above_hull_meV_per_atom": 22, "magnetic_order": "none"}, "notes_on_the_results": {"notes": ["A reflectance is a flat surface's at normal incidence, and the colour is that of its mirror reflection in daylight. They and ε are means over polarisations. The film is free-standing, and the sunlight is AM1.5G. The sphere is far smaller than the wavelength, and a value for a range is a mean over photon energy. The dip is the lowest clear local minimum from 390 to 750 nm, and its place is only rough.", "The crystal is so anisotropic that the film is calculated from the whole tensor of ε, and not from its mean. The film's value is the daylight that passes through flat grains which are much wider than the wavelength, averaged over all their orientations, for unpolarised light that falls face on. A single crystal 10 nm thick would pass 53 to 67%, depending on its orientation. A film whose grains are far smaller than its thickness would pass 58%, by Bruggeman's effective medium. We haven't tested either model of the grains against a measured film, and grains of a size between them can give a value outside both.", "The free electrons' plasma energy is 4.93 eV (6.0 across c and 0.6 along c). The plasmon is given for light polarised across c, where the crystal conducts best. That polarisation's ε₁ first rises through zero at 2.44 eV, but with an ε₂ of 3.3 that is too damped to count as a plasmon. With such a loss a zero counts only if its width is under a fifth of its energy, and this one's width is 0.65 eV. The lowest zero that is sharp, or has little loss, is the plasmon at 17.84 eV.", "Up to 8 eV, the mean ε₂ of the transitions between bands has local peaks of 15 at 1.1 eV, 11 at 4.4 eV and 12 at 5.7 eV. For light polarised across c, the ε₂ of the transitions between bands is already over 1 at 0.3 eV, the lowest energy that is looked at, so no onset is given. A clear window, in which it stays under 1 just above the plasmon, is looked for only where the plasmon lies under 5 eV.", "At 633 nm, by axis, ε is −6.3 + 4.3i across c and 10 + 4.8i along c. Depending on the polarisation, it reflects 68% across c and 31% along c, a contrast of 38 points by the unrounded values.", "Between 0.5 and 5 eV, a small sphere of it in water absorbs with its most prominent peak at 2.18 eV, where its cross-section for each volume is 45 μm² per μm³ and ε is −3.1 + 3.6i for the polarisation that absorbs most. The sphere's plasmon needs ε₁ near −3.5 and a small ε₂.", "From 0.3 eV, the lowest energy that is looked at, to 2.13 eV the crystal is hyperbolic: ε₁ is negative for one polarisation and positive for another, and in both larger in size than ε₂. The loss matters least at 0.47 eV, where ε is −169 + 40i across c and 11 + 2.1i along c. Its upper end is set by the negative ε₁, and just beyond it ε is −3.6 + 3.7i across c.", "The remaining notes are on the crystal's structure and ground state.", "The crystal lies 22 meV per atom above another structure of this formula, one from the Materials Project in space group Pnma."]}, "run_times": {"this_property": ["r²SCAN single point with independent-particle optics (6 atoms, 432 k-points, 91 bands, k·p interpolation between the k-points): 52 s on 4 vCPUs (AMD EPYC)."]}}